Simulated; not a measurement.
{"formula": "K2Na4Be2O5", "space_group": "P4_2/mnm", "property": "point defect", "of": {"defect": "Na on K's site"}, "method": {"name": "HSE06 supercell at one k-point, with the atoms held where r²SCAN left them after a search in PBEsol, and corrected for its size", "program": "VASP 6.6.1, with our DFT code for the band gap and the permittivities, and pydefect 0.10.1 for the correction"}, "notes": ["Charges from +2 to −2 were calculated, in a supercell of 104 atoms whose images lie 11.8 Å apart. There, at one mean-value k-point, away from Γ, VASP relaxed 15 defect structures with PBEsol, and then, with r²SCAN, the best at each charge that the defect held. A relaxation stops, often at its first step in the second functional, once it is predicted to gain under 4 meV more in the first or 8 meV in the second, and that gain is counted. One that runs out of steps may have up to 50 meV left. The size correction (after Kumagai and Oba) uses a static permittivity of 6.4 to 7.3 by axis.", "An electron that might trap itself beside it wasn't sought.", "The remaining notes are on the crystal's structure and ground state.", "The gap in r²SCAN is typically 20 to 30% too narrow, by our tests."], "caution": "Some of these results are doubtful; see the notes after them.", "values": {"stable_charges": null, "transition_levels": null}, "structure": {"cell": {"a": 5.923, "c": 9.948}, "sites": [["K", "4f", 0.32, 0.32, 0], ["Na", "4d", 0, 0.5, 0.25], ["Na", "4e", 0, 0, 0.2256], ["Be", "4g", 0.1873, 0.8127, 0], ["O", "2a", 0, 0, 0], ["O", "8j", 0.2257, 0.2257, 0.3619]], "relaxed_in": "r²SCAN", "starting_structure": "a calculated one from the Materials Project"}, "ground_state": {"method": "r²SCAN", "program": "our DFT code", "energy_above_hull_meV_per_atom": 0, "magnetic_order": "none"}, "notes_on_the_results": {"notes": ["VASP then ran HSE06 on two of the defect's structures and on the perfect cell, with the atoms held. Those are the states that were stable in r²SCAN or might become so, and the hybrid hasn't tested any other charge. The valence-band top is the perfect cell's highest level, moved by r²SCAN's step from its k-point to the true top, and the gap of 4.1 eV is HSE06's by our DFT code.", "Its levels in HSE06 aren't settled, since the study in r²SCAN, with self-interaction taken out, traps a hole on it, and the hybrid binds it less than that study does, and by under 0.6 eV if at all, on a structure from that study.", "Counting from the valence-band top, the study from r²SCAN's energies, in the same gap, has (+1/0) at 0.71 eV. That study's energy at a charge of +1 isn't plain r²SCAN's, whose self-interaction tends to spread a carrier. The trapped hole's energy is taken from its orbital, as calculated in the same structure without that carrier. Not all of that study's levels are settled.", "These further numbers aren't settled. By HSE06's own states, at +1 and 0, (+1/0) lies 0.00 eV inside the valence band, and the charge is 0 throughout the gap. The energy of so spread a hole depends on the cell. At its one k-point, the perfect crystal's highest filled level lies 0.00 eV below the valence-band top, and the hole gains up to 0.09 eV by exchange with itself."], "on_the_method": {"known_error": "This sort of defect wasn't checked systematically, but donors' levels deeper than 0.1 eV were 0.3 eV from measured ones on average, and anion vacancies' 0.5 eV."}}, "run_times": {"this_property": ["Our DFT code, r²SCAN single point (26 atoms, 36 k-points): 16 s on 4 vCPUs (Intel Xeon).", "Our DFT code, HSE06 single point with band energies (26 atoms, 18 k-points, bands at 1 k-point): 33 s on 16 vCPUs (AMD EPYC).", "Our DFT code, r²SCAN single point with band energies (26 atoms, 75 k-points, bands at 4 k-points): 12 s on 4 vCPUs (Intel Xeon).", "Our DFT code, r²SCAN DFPT Γ-point phonons, permittivity and Born charges with their ground state (26 atoms, 36 k-points, further k-points of its own for the field's response): 37 s on 16 vCPUs (AMD EPYC).", "pydefect, finite-size charge corrections, 17 runs: 2 to 5 s each on 4 vCPUs (AMD EPYC), summing to 47 s.", "Its runs, timed or not, include those on the perfect crystal, and the semilocal search for the defect's structures."]}}